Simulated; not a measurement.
{"formula": "HgZnS2", "space_group": "Pmc2_1", "property": "lattice thermal conductivity", "of": {"temperature_K": 600}, "method": {"name": "the phonons' Boltzmann equation with three-phonon, four-phonon and isotope scattering, and wave-like tunnelling between branches, on forces from r²SCAN", "program": "The DFT code, phono3py 4.13 and FourPhonon 1.3, with our own scripts for the force constants", "known_error": "In our tests near 300 K, some in PBEsol, crystals that were too anharmonic for this method or had imaginary modes came out at 0.3 to 4 times the measured value."}, "notes": ["Hg and Zn are ordered here on sites with like surroundings, over which a real sample may mix them at random. The conductivity is the ordered model's. Scattering by disorder is left out, so the disordered alloy's may be several times lower, above all where it mixes unlike masses.", "Wavevectors q are in the reciprocal axes of the conventional cell.", "The values leave out spin–orbit coupling."], "caution": "Some of these results are doubtful; see the notes after them.", "values": {"conductivity_W_per_m_K": null}, "structure": {"cell": {"a": 3.951, "b": 6.954, "c": 6.565}, "sites": [["Hg", "2a", 0, 0.1729, 0], ["Zn", "2b", 0.5, 0.3378, 0.4914], ["S", "2a", 0, 0.1808, 0.3885], ["S", "2b", 0.5, 0.3565, 0.847]], "relaxed_in": "r²SCAN", "starting_structure": "a calculated one from the Alexandria database"}, "ground_state": {"method": "r²SCAN", "program": "dft", "energy_above_hull_meV_per_atom": 29, "magnetic_order": "none"}, "notes_on_the_results": {"notes": ["The conductivity isn't settled, since in displacements as large as thermal motion's at 600 K the cubic forces are 34.3% of the harmonic ones, and we trust force constants of the lattice at rest only up to 30%. Its phonons' widths are on average 7.3% of their frequencies. The fitted force constants give no imaginary phonon.", "The solution itself came to 0.79 W/(m K), as a mean over directions. That and the figures below may be far off, and count as no values. In our tests, crystals that were too anharmonic mostly came out at 0.4 to 0.9 times their measured conductivities, but CuI at 4 times. The force constants were fitted to the forces in 178 randomly displaced supercells, with Born charges found by perturbation theory with r²SCAN.", "By direction, the solution came to 1.22 W/(m K) along a, 0.48 along b and 0.68 along c.", "The heat capacity is 1.80 MJ/(m³ K). In displacements as large as classical thermal motion's, the cubic forces are 34% of the harmonic ones. The strongest bonds set that figure, which says little of a loosely held atom. Over all the modes, most of which carry little heat, the phonons' widths are on average 7.3% of their frequencies, and would be 4.4% without four-phonon scattering. Four-phonon collisions make 38% of the scattering of those that carry the heat.", "Half of the heat is carried by phonons below 52 cm⁻¹, and nine tenths below 134, in a spectrum that reaches 331 and whose widest gap runs from 160 to 208. Half is carried by free paths of over 4.3 nm, in modes that hold 2.0% of the heat capacity. Half is carried by phonons that are faster than 1.8 km/s, and half by those that live longer than 2.4 ps. These medians follow whichever modes still carry the heat, so more scattering can raise them. Those figures are of the mean over directions. In the worst one, half of the heat is carried by modes that hold 0.31% of the heat capacity, and the carriers' velocities have a median component that way of 1.0 km/s, and their lifetimes a median of 3.9 ps. In the best, those are 2.0%, 1.7 km/s and 1.9 ps.", "By frequency, in steps of 20 cm⁻¹ from zero, the shares of the heat are 27, 16, 9, 12, 10, 9, 9 and 3%, with 4% above 160. By branch, counted from the lowest at each wavevector, the first 6 carry 17, 17, 6, 5, 5 and 2%, and the other 18 together 49%.", "These are the 8 modes with the largest shares of the heat on this mesh of 1,377 wavevectors, each with its number of equivalent wavevectors, its frequency, speed and lifetime, and their joint share: branch 1 at q = (0, 0, 1/9), ×2, 9 cm⁻¹, 1.6 km/s, 98 ps, 2.5%; branch 1 at q = (1/17, 0, 1/9), ×4, 14 cm⁻¹, 1.8 km/s, 47 ps, 2.4%; branch 2 at q = (1/17, 0, 0), ×2, 9 cm⁻¹, 1.8 km/s, 88 ps, 2.4%; branch 2 at q = (0, 0, 1/9), ×2, 10 cm⁻¹, 1.7 km/s, 73 ps, 2.2%; branch 3 at q = (1/17, 0, 0), ×2, 19 cm⁻¹, 3.4 km/s, 22 ps, 2.1%; branch 1 at q = (1/17, 0, 0), ×2, 9 cm⁻¹, 1.9 km/s, 70 ps, 2.1%; branch 1 at q = (0, 1/9, 1/9), ×4, 13 cm⁻¹, 1.5 km/s, 46 ps, 1.7%; branch 2 at q = (0, 1/9, 0), ×2, 12 cm⁻¹, 2.1 km/s, 37 ps, 1.5%. The modes nearest Γ also stand for the longer waves that the mesh misses, so their shares, and those of the lowest frequencies, depend on the mesh. The four-phonon rates are sampled at random, so the lifetime and share of a mode that is scattered mostly that way can be far off.", "It would be 84% higher without four-phonon scattering, 1% higher with one isotope of each element, and 1% lower by relaxation times, which treat every collision as resisting the flow. The rise without four-phonon scattering is more than those collisions' share suggests, partly since it rests on modes with little other scattering, which are sampled coarsely. Tunnelling between modes gives 18% of it, or 0.14 W/(m K), which is left out of the shares of the heat above. Our own correction for the longest sound waves, which phono3py's mesh samples poorly, gives 9% of the conductivity. In grains of 100 nm, whose walls scatter every phonon, it is 0.69 W/(m K), or 87% as much. That includes 0.14 W/(m K) of tunnelling, which was calculated again with the walls' scattering added to the modes' widths. Of the heat in those grains, tunnelling aside, half is carried below 69 cm⁻¹ and nine tenths below 138, and the lowest three branches carry 31%. With tunnelling, the conductivity within such a grain is 1.09 W/(m K) along a, 0.42 along b and 0.56 along c. Tunnelling isn't calculated again for the mean values without four-phonon scattering and with one isotope of each element, but is held at 0.14 W/(m K).", "By the fitted force constants, the lowest optical mode at Γ is 25 cm⁻¹, moving the atoms mostly along a, with 94% of its kinetic energy on Hg; and the lowest mode of the waves that double the cell, at q = (0, 1/2, 0), is 24 cm⁻¹, moving the atoms mostly along a, with 83% of its kinetic energy on Hg. Under 40 cm⁻¹ the fit can be off by tens of cm⁻¹, and can hide a weak instability. A mode can be low because its atoms are heavy, so these shares needn't show which atom is held most loosely.", "At 600 K its phonons are strongly damped. Heat then also shifts their frequencies, which is left out, and can change the value by a third or more.", "A separate calculation of its harmonic spectrum, by frozen waves, found no imaginary mode at its own wavevectors.", "The remaining notes are on the crystal's structure and ground state.", "Without spin–orbit coupling, a narrow gap in r²SCAN of a compound of Sb, Te, Hg or Tl can be too wide as well as too narrow."]}, "run_times": {"this_property": ["Drawing of randomly displaced supercells: 2 s on 4 vCPUs (AMD EPYC).", "r²SCAN single point, 92 runs: from 7 s (40 atoms, 2×2×2 k-mesh) to 19 s (40 atoms, 3×3×3 k-mesh) on 16 vCPUs (AMD EPYC), summing to 16 min.", "r²SCAN single point, 90 runs: from 12 s (24 atoms, 12 k-points) to 30 s (32 atoms, 12 k-points) on 4 vCPUs (AMD EPYC), summing to 30 min.", "r²SCAN DFPT permittivity and Born charges with their ground state (8 atoms, 128 k-points, 686-point k-mesh for the density and further k-points of its own for the field's response): 1.9 min on 16 vCPUs (AMD EPYC).", "phono3py and FourPhonon, phonon Boltzmann transport with three-phonon scattering and randomly sampled four-phonon processes, after a fit of force constants to given forces (8 atoms, 1,377 three-phonon q-points): 3.7 min on 16 vCPUs (AMD EPYC).", "Together these used 7.8 vCPU-hours."]}}